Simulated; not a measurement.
{"film": "amorphous In–Sb oxide (In:Sb = 5:1)", "defect": "an oxygen vacancy", "series": "Oxygen vacancies in amorphous In–Sb oxide (In:Sb = 5:1), from site to site", "method": "Plane-wave PAW DFT in our DFT code, at the one k-point (¼, ¼, ¼) and at the film's own fixed lattice. r²SCAN found the structures, with the middle of a smooth cutoff at 330 eV in the searches and then at 540 eV. HSE06, DD-PBE0 and HISS are single points at those structures, at 510 eV. DD-PBE0 has 1/ε∞ = 0.25 of exact exchange, by the film's calculated ε∞, and HISS is a double range-separated hybrid. An even number of electrons was relaxed without spin, and then tested for a lower magnetic state in r²SCAN, but in the hybrids only at saddles with a narrow gap. \"HSE06, relaxed\" is no single point, but has each structure converged again in HSE06. At each charge DFT relaxed starting structures about the site, and for a full shell that stayed there a learned potential proposed more. The lowest form at the site was taken, which needn't be the lowest in the cell. Where hops were searched, it then settled, step by step, into any lower minimum that it reaches with its electrons kept, either over less than 0.2 eV or, if that minimum is no hop away, by a way no higher than its lowest hop. Values are for the settled form unless they say otherwise. A vacancy lies at that O site of the perfect film which is left over when all O are matched to those by the least movement, so it can move while trapped electrons stay on some of the same metals. An ionised one often settles at another site, and its main level then includes that move. Annealing, which wasn't done, would let an ionised one find lower sites and the glass close up further about it, and so raise its levels. Where no other start held two electrons, some moved metals or an O by 1 to 3 Å to make room for them, and how fast such a form arises is unknown. A formation energy has the Fermi level at the conduction edge, counts O from ½O₂ and H from ½H₂ at rest, and has Kumagai and Oba's correction for a charge's images. A level (q/q′) is the Fermi level at which those charges tie. Levels are counted from the same method's conduction edge in the perfect cell, with its atoms at rest, so a negative one is in the gap and a positive one in the band. That edge is at Γ, from a 2×2×2 mesh. Electrons that spread over more than a quarter of the atoms are the band's, and give no value. Atoms' shares and charges, lengths and harmonic wavenumbers are r²SCAN's. A free energy adds the ideal gas and three modes for each atom that comes or goes, and no other change in the film's vibrations or edges. To see whether the glass itself had relaxed, each full shell's form was undone, with any missing O put back in the best of up to 25 holes. A form one hop away wasn't, and may include such a gain. It's the end of one of the lowest few hops, and others may end lower. A metal counts as bonded to O and to H within 2.65 and 2.45 Å for In and 2.55 and 2.25 Å for Sb. A bond to O is broken or made if it passes that by 0.15 Å on both sides. Coordinates are in Å from the O, the vacant site, the H or the middle of two H.", "film's_making": "The film is modelled by 6 cubic and periodic cells of 160 atoms, with no surface and no hydrogen of their own. They're fully oxidised (In at +3, Sb at +5), so no cation dopes them, and they have no carriers. A learned potential cooled each from a melt, at 30 K/ps from 1,900 to 700 K, at no pressure. Its cations began mixed at random, and cells so small can't show whether they would separate. 4 more of this film's cells were dropped for an O–O bond. r²SCAN relaxed the cells to zero pressure, though a cube keeps a shear stress, mostly of 1 to 2 GPa, and aged them: it put a vacancy (neutral, and +2) or a proton at each O, or a hydride beside each metal atom, relaxed, undid that and relaxed again, and kept forms that were over 0.04 eV lower with no O–O or metal–metal bond. A wider search can still find lower ones. A sputtered or ALD film isn't made so, and its structure may differ.", "known_errors": "A random sample of defects was repeated, across some tens of amorphous oxides of In or Sn with various other cations. At the same structures, 34 r²SCAN levels differed in VASP by 0.03 eV, and 70 formation energies by 0.05 (root mean squares; 2 and 4% of the gap). From each method's conduction edge, 136 levels lay on average 0.53 eV higher in r²SCAN than in the RPA with G₀W₀'s edge, and 0.38 higher in HSE06 (20 and 14% of G₀W₀'s gap). DD-PBE0's and HISS's differed from the RPA's by 2 and 4% of it (root mean squares), though their gaps are 19 and 23% wider. None of those was a one-electron level, or that of a hydroxyl's own search. The following tests are of the same methods in amorphous In–Ga–Zn oxides, and not in this film. At 34 sites r²SCAN's search was repeated with twice the effort and another seed. Of their 60 forms, 49 kept their energy within 0.05 eV. Seven came out lower, by up to 0.4 eV (about 30% of r²SCAN's gap), and four higher, by up to 0.75. Forms in five compositions were relaxed again in cells eight times as large, in r²SCAN at the lower cutoff and with no new search. Some bare vacancies then gave their electrons to the band, and fell by 0.4 to 1.5 eV (30% of r²SCAN's gap or more), so the small cell can hold forms that a film wouldn't. They were all three neutral ones whose filled level lay within 0.3 eV of the conduction edge, three of 13 from there to 0.7, and seven of nine at +1 within 0.6, but none of 13 deeper forms. With electrons kept at the defect, 39 levels moved by 0.05 eV (root mean square; 4% of that gap), and 81 formation energies by 0.06, but 20 others, in which more than five atoms move over 0.5 Å, by 0.18 (15%). Where the ionised vacancy barely stays at its site, how far it settles depends on the search. ", "lab_check": "Nothing that this method gives for defects in this film has been checked against measurements. Against six measured amorphous oxides with Sn or Mg, HSE06's gaps were on average 31% too narrow, and HISS's and DD-PBE0's 12 and 15% off (root mean squares). What follows is of the same method in oxides of In, Ga and Zn alone. We found no measured thermodynamic level or formation energy of this defect in an amorphous film, so those and their trends with composition are unchecked. In crystalline ZnO, each method makes the vacancy deep, with no stable +1 charge, as is observed. Its filled level's depth there was 32% (1.0 eV) less than its absorption peak's energy in HSE06, which misses our bar of 0.8 eV, and 9 to 11% less in DD-PBE0 and HISS. With no bar set, 53 neutral vacancies' filled levels in amorphous InGaZnO₄ were compared with the mean optical depths of states in two sorts of transistor, which were put down to vacancies only by comparison with DFT. On average HSE06's were 17 and 31% too shallow, DD-PBE0's 36 and 13% too deep, and HISS's within 15%. HSE06's gap of amorphous InGaZnO₄ is 21% under measured ones, and DD-PBE0's and HISS's are 8 to 9% over.", "cell": {"atoms": "In50 Sb10 O100", "side_Å": 12.8, "film's_density_g/cm³": 6.74}, "site": "cell 3, site 70 (In3Sb), an O that was chosen at random, apart from its cell's others", "that_O_in_the_perfect_film": {"its_metals_(and_how_many_O_each_has)": "Sb at 2.09 Å (6 O), In at 2.12 Å (6 O), In at 2.20 Å (6 O), In at 2.26 Å (5 O)", "electron's_potential_energy_over_the_mean_at_O_eV": -0.61}, "cell's_gap_eV": {"r²SCAN": 1.05}, "calculated_static_permittivity_in_the_correction": 16.4, "charges": [{"charge": "+2", "starting_structures": "30, of which 2 went to another place or bonding", "has_settled_at_another_O_site": {"its_metals_(and_how_many_O_each_has)": "Sb at 2.06 Å (6 O), In at 2.25 Å (6 O), In at 2.26 Å (6 O), In at 2.26 Å (6 O)", "electron's_potential_energy_over_the_mean_at_O_eV": -0.2}, "from_the_chosen_site_Å": 3.11, "film's_change": {"furthest_move": "O by 2.46 Å", "move_over_0.5_Å": "14 O, 5 In and 1 Sb", "bonds_broken": "14 In–O", "bonds_made": "12 In–O"}, "atoms_within_3.5_Å_xyz": "O -0.81 1.67 0.22; In -0.92 0.19 1.72; O 1.23 -0.57 1.54; O 0.25 -0.44 -2.01; In -1.37 -1.59 -1.26; In 0.04 1.66 -1.81; O 2.03 1.41 -0.91; Sb 2.53 0.54 0.72; O -2.32 -1.36 0.61; O 0.03 -2.93 -0.37; O 2.91 -1.29 -0.29; O -0.77 -1.48 2.90; In 1.83 -2.68 0.99; In 2.11 -1.25 -2.36", "of_which_the_images'_correction_in_r²SCAN_eV": 0.24, "a_lower_form_one_hop_away": {"hop": "the vacancy moves", "formation_energy_eV": {"r²SCAN": 1.38}}, "formation_energy_at_the_chosen_site,_before_it_settles_eV": {"r²SCAN": 2.96}}, {"charge": "+1", "starting_structures": "5, of which 5 gave electrons to the conduction band", "no_form": "r²SCAN found none here, and the hybrids weren't tried."}, {"charge": "0", "starting_structures": "35, of which 19 gave electrons to the conduction band and 1 went to another place or bonding", "trapped_electrons": {"of_the_highest_filled_level": "Sb with 5 O has 11% (and gains 0.54 e), In with 5 O has 10% (and gains 0.34 e)", "closest_of_those_metals": "Sb–In at 3.07 Å, against 3.19 in the perfect film"}, "film's_change": {"furthest_move": "O by 0.40 Å", "bonds_broken": "2 In–O"}, "atoms_within_3.5_Å_xyz": "Sb -0.76 1.69 0.76; In -0.88 -1.33 1.25; In -0.76 0.18 -2.16; In 2.32 0.17 -0.26; O 1.21 2.06 0.59; O -0.79 0.55 2.37; O 1.38 0.85 -2.00; O -0.96 2.09 -1.19; O -0.47 -1.99 -2.19; O -2.80 1.43 0.50; O -2.84 -1.48 0.28; O 0.92 -1.80 2.53; O -0.45 -3.22 0.40; O 2.56 -1.89 -0.93", "trapped_electrons'_Kohn–Sham_level_eV": {"r²SCAN": 0.02}, "formation_energy_eV": {"r²SCAN": 4.08}}], "level_(+2/0)_from_the_conduction_edge_eV": {"r²SCAN": 1.12}, "that_level_with_the_lower_forms_one_hop_away_eV": {"r²SCAN": 1.35}, "stable_charge_at_the_conduction_edge,_before_any_hop": {"r²SCAN": "+2"}, "those_methods_agree_on_it": true, "levels_with_every_charge_at_the_chosen_site_eV": {"(+2/0)": {"r²SCAN": 0.56}}, "notes": ["At charge +2, the film doesn't go back once the defect is undone, but in r²SCAN stays 0.17 eV over where it began.", "At charge 0, in r²SCAN, the highest filled level lies over the conduction edge or within 0.3 eV of it, so in a larger cell the band may take its electrons.", "At charge 0, r²SCAN's search found a way under 0.2 eV high on which it gives electrons to the conduction band.", "HSE06's relaxation of the perfect film moved an atom by 0.5 Å, so its formation energies may include a change of the film's own."], "note_on_the_runs": "A run of rough relaxations has up to four, with the time of all and the steps of the longest.", "run_times": ["rough r²SCAN relaxations of a search, in our DFT code, 38 runs (159 to 160 atoms): 49 to 2,735 s each on 4 vCPUs (AMD EPYC, Intel Xeon).", "relaxations with a learned potential, and not DFT, 2 runs (159 atoms): 5 to 11 s each on one shared H100.", "r²SCAN relaxation and single point, in our DFT code, 5 runs (159 to 160 atoms): 341 to 370 s each on 8 vCPUs (Intel Xeon).", "single points in HSE06, DD-PBE0, HISS, with the search for lower states, in our DFT code, 4 runs (159 to 160 atoms): 641 to 914 s each on 16 vCPUs (AMD EPYC, Intel Xeon).", "HSE06 relaxation and single point, in our DFT code, 4 runs (159 to 160 atoms): 372 to 901 s each on 16 vCPUs (AMD EPYC, Intel Xeon).", "the molecule O₂ in each method, in our DFT code (2 atoms): 82 s on one H200.", "r²SCAN force constants by finite differences, in our DFT code (160 atoms): 290 s on 8 vCPUs (Intel Xeon).", "single points in r²SCAN, HSE06, DD-PBE0, HISS, with the search for lower states, in our DFT code (160 atoms): 2,347 s on 32 vCPUs (AMD EPYC).", "single points in HSE06, with the search for lower states, in our DFT code (160 atoms): 37 s on one H100."]}